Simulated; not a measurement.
{"formula": "FeF3", "space_group": "Pm-3m", "property": "electric field gradients and quadrupole couplings", "method": {"name": "r²SCAN+U (U = 2.5 eV on Fe)", "program": "dft", "known_error": "In our tests on 74 crystals, none a known magnet or with a U, 83 quadrupole couplings lay typically 10% from the measured ones, but small ones can be far off, and in four salts with nearly degenerate d orbitals Fe's Mössbauer splittings were mostly 1.6 to 3 times too large."}, "notes": ["The gradients are for atoms at rest. Vzz is the tensor's principal value of largest size.", "The gradients are those of the magnetic state, whose order, uneven filling of the orbitals or slight distortion can give a site a gradient or an asymmetry that the structure's symmetry forbids. Where it makes a site's atoms differ, the largest is given.", "The remaining notes are on the crystal's structure and ground state.", "In our tests on five chlorides and bromides, the gap in r²SCAN with a U was up to 1.5 eV too narrow. We have tested no fluoride, whose gap may be several eV too narrow.", "r²SCAN+U can choose the wrong magnetic order, or give one to a crystal that really has none."], "values": {"sites": {"Fe": {"Vzz_1e21_V_per_m2": 0.0}, "F": {"Vzz_1e21_V_per_m2": 12.9, "asymmetry": 0.0, "Vzz_axis": "along ⟨100⟩ (towards a neighbouring Fe)"}}}, "structure": {"cell": {"a": 3.855}, "sites": [["Fe", "1a", 0, 0, 0], ["F", "3d", 0.5, 0, 0]], "relaxed_in": "r²SCAN+U (U = 2.5 eV on Fe)", "starting_structure": "a calculated one from the Materials Cloud three-dimensional crystals database, as copied in the data set Massive Atomic Diversity"}, "ground_state": {"method": "r²SCAN+U", "program": "dft", "energy_above_hull_meV_per_atom": 9, "magnetic_order": "antiferromagnetic"}, "notes_on_the_results": {"notes": ["Among the atoms of F, Vzz lies along 3 different directions.", "By Löwdin's projections, F's p orbital along the axis of Vzz holds 1.81 electrons, and the two across it 1.95 each on average. These counts move charge from anions to cations, so they compare only between sites with like neighbours, and to about 0.03 electron. In our tests an imbalance of under 0.2 electron followed the gradient poorly.", "The remaining notes are on the crystal's structure and ground state.", "The crystal lies 9 meV per atom above another structure of this formula, a measured one (COD 1000476) in space group R-3c."]}, "run_times": {"this_property": ["r²SCAN+U single point with electric field gradients (8 atoms, 7×7×7 k-mesh, spin-polarised): 7 s on 4 vCPUs (AMD EPYC).", "r²SCAN+U single point (8 atoms, 7×7×7 k-mesh, spin-polarised): 10 s on 4 vCPUs (AMD EPYC).", "Together these used 68 vCPU-seconds."]}}